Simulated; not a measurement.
{"formula": "TiV3Sb2(PO4)6", "space_group": "P1", "property": "a calculation that gave no result", "of": {"calculation": "a Mössbauer calculation", "settings": {"element": "Sb"}}, "method": {"name": "a Mössbauer calculation, for the crystal as relaxed in r²SCAN+U (U = 1.4 eV on Ti and 1 eV on V)", "program": "dft"}, "notes": ["The remaining notes are on the crystal's structure and ground state.", "In our tests on oxides, the gap in r²SCAN with a U missed measured ones by 0.5 eV on average, and was about as often too wide as too narrow.", "r²SCAN+U can choose the wrong magnetic order, or give one to a crystal that really has none.", "With a U, an order of the d orbitals can distort a crystal far more than it really does."], "caution": "The crystal's structure or ground state is in some doubt; see the notes after the results.", "structure": {"cell": {"a": 8.605, "b": 8.61, "c": 8.912, "alpha": 61.23, "beta": 61.24, "gamma": 60.05}, "sites": [["Ti", "1a", 0, 0, 0], ["V", "1a", 0.2063, 0.2059, 0.3886], ["V", "1a", 0.5009, 0.5003, 0.5005], ["V", "1a", 0.7045, 0.704, 0.8874], ["Sb", "1a", 0.3435, 0.337, 0.9831], ["Sb", "1a", 0.8431, 0.8416, 0.4819], ["P", "1a", 0.1047, 0.8152, 0.6873], ["P", "1a", 0.3201, 0.6036, 0.1841], ["P", "1a", 0.3984, 0.1063, 0.6815], ["P", "1a", 0.6013, 0.8933, 0.1873], ["P", "1a", 0.8175, 0.3991, 0.6787], ["P", "1a", 0.8971, 0.3203, 0.1814], ["O", "1a", 0.0482, 0.8491, 0.8616], ["O", "1a", 0.0916, 0.3001, 0.1835], ["O", "1a", 0.1323, 0.7648, 0.1796], ["O", "1a", 0.1358, 0.9793, 0.5181], ["O", "1a", 0.2464, 0.0539, 0.8533], ["O", "1a", 0.2664, 0.627, 0.6849], ["O", "1a", 0.3029, 0.4282, 0.1822], ["O", "1a", 0.3531, 0.548, 0.3575], ["O", "1a", 0.3721, 0.1412, 0.5094], ["O", "1a", 0.4255, 0.0879, 0.192], ["O", "1a", 0.4298, 0.2697, 0.6733], ["O", "1a", 0.4822, 0.6406, 0.0109], ["O", "1a", 0.5438, 0.7414, 0.3585], ["O", "1a", 0.5918, 0.9297, 0.684], ["O", "1a", 0.6309, 0.4329, 0.669], ["O", "1a", 0.634, 0.8734, 0.0138], ["O", "1a", 0.7457, 0.3475, 0.3549], ["O", "1a", 0.764, 0.9197, 0.1868], ["O", "1a", 0.7998, 0.5935, 0.6781], ["O", "1a", 0.8451, 0.2496, 0.8535], ["O", "1a", 0.8697, 0.4845, 0.0107], ["O", "1a", 0.9279, 0.7942, 0.6909], ["O", "1a", 0.9319, 0.1353, 0.1673], ["O", "1a", 0.9829, 0.3705, 0.5081]], "relaxed_in": "r²SCAN+U (U = 1.4 eV on Ti and 1 eV on V)", "starting_structure": "a calculated one from the Materials Project"}, "ground_state": {"method": "r²SCAN+U", "program": "dft", "energy_above_hull_meV_per_atom": 62, "magnetic_order": "ferromagnetic", "kind_of_order_is_decided_in_this_method": false}, "notes_on_the_results": {"notes": ["The electrons settled in another state when they were calculated again.", "The remaining notes are on the crystal's structure and ground state.", "The crystal's relaxation began in space group R3 with 36 atoms in the primitive cell, and didn't keep that symmetry.", "The magnetic order is undecided, since the lowest states are too close to rank with confidence.", "The gap depends on the order: in r²SCAN+U and on the same k-points, another state, with opposed spins and no net moment, has a gap that is 0.05 eV wider."]}, "run_times": {"this_calculation": ["r²SCAN single point (36 atoms, 3×3×3 k-mesh, spin-polarised): 96 s on 16 vCPUs (AMD EPYC).", "r²SCAN single point, 2 runs (36 atoms, spin-polarised): 14 min (108 k-points) and 81 min (6×6×6 k-mesh) on 32 vCPUs.", "r²SCAN single point, with its SCF unconverged, 2 runs (36 atoms, spin-polarised): 11 min (108 k-points) and 34 min (6×6×6 k-mesh) on 16 vCPUs (AMD EPYC).", "r²SCAN single point with electric field gradients, 4 runs (36 atoms, spin-polarised): from 5.0 min (5×5×5 k-mesh) to 14 min (6×6×6 k-mesh) on 16 vCPUs (AMD EPYC), summing to 38 min.", "Together these used 73 vCPU-hours."]}}